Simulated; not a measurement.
{"formula": "NiPt6Cu2", "space_group": "Fmmm", "property": "relaxed structure and formation energy", "method": {"name": "r²SCAN", "program": "dft", "known_error": "On magnetic metals in our tests, it missed measured formation enthalpies by 0.08 eV per atom and volumes by 2% on average. Its competing phases and elements may have used any of our builds. Put on one zero, their energies agreed within 0.13 meV per atom in nine of ten, but about one magnetic run in fifty ended in another state."}, "notes": ["A learned potential took the relaxation's first steps, and DFT finished it. No distortion of lower symmetry was looked for, except any that an order of spins or orbitals brings, so the crystal may be unstable against one.", "The values with spin–orbit coupling rest on a further run, with no atom moved and the spins started along c. All the others leave it out.", "The hull is built from a list of measured and predicted phases of these elements, in the same method. Most of those were relaxed by a learned potential and then loosely by DFT, which in a few left the potential's cell as it was.", "In our tests the cohesive energies of 22 transition metals missed by 0.4 eV per atom on average, and a compound carries its elements' errors in proportion.", "The states at the Fermi level are averaged over about 0.1 eV.", "A label such as Pt1 counts that element's sites, in the structure's order.", "The formation energy is relative to ferromagnetic fcc Ni, fcc Pt and fcc Cu.", "Our list of phases has no other structure of this formula, so none was compared.", "r²SCAN can give a metal moments that are too large, or that the real one lacks, and can choose the wrong order."], "values": {"formation_energy_eV_per_atom": -0.111, "energy_above_hull_meV_per_atom": 34, "cohesive_energy_eV_per_atom": 5.28, "band_gap_eV": 0.0, "states_at_fermi_level_per_eV_per_atom": 0.86, "unenhanced_sommerfeld_coefficient_mJ_per_K2_per_mol_of_atoms": 2.02, "density_g_per_cm3": 17.87, "volume_Å3_per_atom": 14.0, "magnetic_order": "antiferromagnetic", "kind_of_order_is_decided_in_this_method": true, "net_moment_μB_per_formula_unit": 0.0, "formation_energy_with_spin_orbit_eV_per_atom": -0.104, "band_gap_with_spin_orbit_eV": 0.0, "states_at_fermi_level_with_spin_orbit_per_eV_per_atom": 0.86, "dimensions_of_bonding": 3, "is_polar": false, "nearest_neighbours_Å": {"Ni–Pt": 2.62, "Pt–Cu": 2.62}, "neighbours": {"Ni": "8 Pt at 2.62 Å and 4 Cu at 2.75 Å [cuboctahedron]", "Pt1": "2 Ni at 2.62 Å, 2 Cu at 2.63 Å and 8 Pt (4 at 2.73, 2 at 2.82 and 2 at 2.84 Å) [cuboctahedron]", "Pt2": "1 Ni at 2.62 Å, 3 Cu (1 at 2.62 and 2 at 2.63 Å) and 8 Pt at 2.73 to 2.82 Å [cuboctahedron]", "Cu": "8 Pt (2 at 2.62 and 6 at 2.63 Å), 2 Cu at 2.72 Å and 2 Ni at 2.75 Å [cuboctahedron]"}, "shortest_distances_of_other_pairs_Å": {"Ni–Ni": 3.88}, "lowest_mixture_of_other_formulas": [{"formula": "Pt3Cu", "space_group": "Cmmm", "share_of_atoms": 0.444, "formation_energy_eV_per_atom": -0.141, "structure_is_from": "Alexandria"}, {"formula": "NiPt2", "space_group": "I4/mmm", "share_of_atoms": 0.333, "formation_energy_eV_per_atom": -0.125, "structure_is_from": "Alexandria"}, {"formula": "PtCu", "space_group": "R-3m", "share_of_atoms": 0.222, "formation_energy_eV_per_atom": -0.184, "structure_is_from": "the Materials Project"}], "energy_above_that_mixture_meV_per_atom": 34}, "structure": {"cell": {"a": 3.879, "b": 11.196, "c": 11.61}, "sites": [["Ni", "4a", 0, 0, 0], ["Pt", "8h", 0, 0.3425, 0], ["Pt", "16m", 0, 0.1589, 0.1661], ["Cu", "8i", 0, 0, 0.3321]], "relaxed_in": "r²SCAN", "before_relaxation": {"source": "a calculated one from the Alexandria database", "space_group": "Fmmm", "cell": {"a": 3.915, "b": 11.313, "c": 11.695}, "sites": [["Ni", "4a", 0, 0, 0], ["Pt", "8h", 0, 0.342, 0], ["Pt", "16m", 0, 0.1594, 0.1662], ["Cu", "8i", 0, 0, 0.333]]}}, "run_times": {"relaxation_and_ground_state": ["The learned potential PET-OMat, first guess at the structure, which DFT may not use (9 atoms): 8 s on 4 vCPUs (AMD EPYC).", "r²SCAN single point, 5 runs (9 atoms): from 12 s (324 k-points, light settings) to 23 s (320 k-points, spin-polarised, light settings) on 4 vCPUs (AMD EPYC), summing to 92 s.", "r²SCAN single point, 6 runs (spin-polarised): from 15 s (18 atoms, 160 k-points, light settings) to 54 s (18 atoms, 180 k-points, light settings) on 16 vCPUs (AMD EPYC), summing to 2.4 min.", "r²SCAN relaxation, 4 runs (spin-polarised): from 17 s (9 atoms, 375 k-points, 5 steps) to 39 s (18 atoms, 324 k-points, 4 steps) on 16 vCPUs (AMD EPYC), summing to 1.7 min.", "r²SCAN relaxation (18 atoms, 180 k-points, spin-polarised, 5 steps): 6.5 min on 16 vCPUs (AMD EPYC).", "r²SCAN relaxation (18 atoms, 324 k-points, spin-polarised, 5 steps): 6.8 min on 32 vCPUs (AMD EPYC).", "r²SCAN single point, 2 runs (18 atoms, 324 k-points, spin-polarised): 3.8 to 4.0 min each on 16 vCPUs (AMD EPYC).", "r²SCAN single point with band energies (18 atoms, 324 k-points, bands at 147 k-points, spin-polarised): 47 s on 16 vCPUs (AMD EPYC).", "r²SCAN single point with density of states (18 atoms, 96 k-points, 768-point k-mesh for the density of states, spin-polarised): 29 s on 16 vCPUs (AMD EPYC).", "r²SCAN+SOC single point with density of states (18 atoms, 96 k-points, 768-point k-mesh for the density of states): 2.5 min on 16 vCPUs (AMD EPYC).", "Together these used 9.6 vCPU-hours."]}}